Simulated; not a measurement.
{"formula": "Sc4Sb3", "space_group": "I-43d", "property": "magnetic moments under pressure", "method": {"name": "r²SCAN, from cells of slightly less and more volume with the shape and atoms relaxed, at 0 K", "program": "dft", "known_error": "In our tests of r²SCAN on three strongly magnetic metals, the net moment's fall with pressure was within 12% of the measured one in two of them, but three times too small in YFe₂, and in 29 crystals whose d ln m/d ln V was 1 or more, another meta-GGA found no magnetic order in half, and typically differed by a factor of two in the rest."}, "notes": ["The values leave out spin–orbit coupling.", "The remaining notes are on the crystal's structure and ground state.", "r²SCAN can give a metal moments that are too large, or that the real one lacks, and can choose the wrong order."], "structure": {"cell": {"a": 8.716}, "sites": [["Sc", "16c", 0.0773, 0.0773, 0.0773], ["Sb", "12a", 0.375, 0, 0.25]], "relaxed_in": "r²SCAN", "starting_structure": "a calculated one, made by putting other elements into a structure from the Materials Project or the Crystallography Open Database and relaxing it with the learned potential PET-OMat"}, "values": {"log_moment_slope_with_log_volume": 0.74, "hydrostatic_bulk_modulus_GPa": 75.3}, "ground_state": {"method": "r²SCAN", "program": "dft", "energy_above_hull_meV_per_atom": 16, "magnetic_order": "ferromagnetic"}, "notes_on_the_results": {"notes": ["With 2% less and more volume (steps of 0.02 in ln V), and the shape and atoms relaxed, in the same magnetic order, the pressure changes by +1.57 and −1.44 GPa, which is a bulk modulus of 75.3 GPa.", "The integral of the spin density's size, which is 0.47 μB per atom, changes by −1.59% when squeezed and by +1.38% when stretched, so d ln m/d ln V is 0.74. The net moment changes by −0.039 and +0.030 μB per formula unit."]}, "run_times": {"this_property": ["r²SCAN relaxation in a fixed cell, 3 runs (14 atoms, 7×7×7 k-mesh, spin-polarised): from 30 s (3 steps) to 33 s (2 steps) on 16 vCPUs (AMD EPYC), summing to 94 s."]}}